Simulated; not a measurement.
{"material": "amorphous Ta₇₁N₂₉", "nominal_atomic_percent": {"N": 29.0, "Ta": 71.0}, "how_its_cells_were_made": "The learned potential PET-MAD-S 1.6 cooled 6 melts of about 100 atoms (starting temperature 4400 to 4500 K) at 98 to 880 K/ps, with its pressure corrected to DFT's, to 45% of their starting temperature, and then to 300 K in a few ps. VASP, in r²SCAN at one k-point, without spin, then relaxed each glass's atoms and volume at 0 K. Springs keep nitrogen atoms from pairing while a cell is hot, so a real melt might lose that nitrogen as gas. So fast a quench leaves more disorder than a real glass has, and the composition may really crystallise or unmix.", "cell": "Number 2 of 6. One cell's values scatter about the glass's.", "atoms_in_the_cell": {"N": 29, "Ta": 71}, "structure": {"method": "A learned potential's quench, relaxed in r²SCAN by VASP.", "cubic_cell_side_angstrom": 11.37, "positions_angstrom": {"N": [[2.99, 5.43, 0.87], [5.28, 8.47, 10.58], [3.52, 11.05, 7.64], [7.36, 8.31, 1.1], [2.37, 4.87, 3.9], [0.0, 10.22, 9.57], [8.29, 5.38, 5.3], [9.18, 1.02, 10.54], [1.57, 9.31, 0.36], [4.24, 1.72, 5.39], [0.99, 0.75, 7.41], [3.04, 1.58, 10.61], [9.51, 11.26, 7.58], [9.69, 5.62, 1.64], [2.95, 2.78, 1.76], [5.3, 0.09, 11.08], [10.34, 7.23, 4.9], [5.85, 5.81, 1.79], [11.28, 2.62, 2.55], [1.71, 8.56, 2.93], [4.07, 7.17, 6.95], [4.43, 3.52, 9.15], [8.24, 11.07, 3.85], [0.69, 0.47, 4.53], [9.44, 3.54, 6.78], [7.75, 2.35, 1.2], [9.95, 11.31, 1.66], [7.43, 8.23, 5.13], [1.18, 6.28, 6.43]], "Ta": [[5.6, 7.29, 5.53], [6.14, 3.66, 1.1], [6.98, 9.37, 7.21], [2.21, 1.39, 5.68], [9.2, 3.56, 2.02], [0.17, 8.22, 10.53], [6.8, 7.61, 2.94], [9.59, 4.4, 8.58], [1.4, 4.07, 1.59], [10.61, 5.3, 5.95], [8.3, 0.42, 5.87], [7.47, 9.01, 10.48], [11.21, 2.52, 6.78], [5.61, 7.6, 8.62], [8.33, 6.71, 9.35], [6.51, 4.83, 3.8], [1.85, 5.8, 10.37], [3.51, 3.63, 11.01], [1.57, 0.11, 10.97], [2.27, 7.45, 7.89], [0.61, 3.61, 4.26], [10.54, 5.45, 11.16], [5.38, 9.71, 0.97], [4.03, 5.51, 8.66], [4.0, 8.48, 3.56], [1.66, 1.2, 2.74], [3.11, 8.6, 10.48], [6.42, 10.07, 4.51], [1.6, 9.96, 4.4], [11.08, 6.53, 8.39], [4.47, 3.18, 7.09], [10.19, 0.84, 3.58], [0.6, 3.37, 9.96], [7.7, 5.84, 0.77], [11.02, 11.09, 6.19], [7.08, 1.24, 2.88], [7.91, 0.19, 8.86], [2.55, 1.51, 8.62], [5.5, 1.81, 9.73], [6.33, 4.53, 9.61], [0.04, 9.77, 1.85], [7.55, 2.66, 7.61], [0.18, 8.33, 6.2], [1.65, 10.17, 8.26], [3.37, 5.47, 5.72], [10.85, 1.63, 0.72], [4.17, 0.09, 3.94], [3.67, 3.13, 3.78], [1.93, 7.27, 1.34], [8.24, 10.11, 1.98], [9.25, 9.1, 4.49], [4.01, 5.84, 2.82], [4.2, 1.2, 1.11], [7.22, 0.56, 0.2], [4.86, 10.39, 9.29], [2.84, 10.16, 1.74], [6.67, 5.03, 6.74], [8.79, 3.29, 4.85], [10.8, 0.93, 9.06], [1.3, 6.73, 4.02], [9.57, 7.78, 1.2], [3.88, 9.41, 6.39], [1.62, 4.38, 7.58], [8.45, 2.95, 10.57], [6.18, 2.33, 5.06], [8.66, 7.13, 6.57], [5.46, 0.48, 7.04], [9.25, 6.08, 3.57], [9.85, 9.23, 8.26], [9.87, 10.53, 11.03], [4.77, 6.39, 0.02]]}}, "density": {"method": "The volume that VASP's r²SCAN gave after the learned potential's quench.", "known_error": "Against 31 measured amorphous metals it was 3% high on average, and its root-mean-square error in a change was 9%.", "g_per_cm3": 15.0}, "resistivity": {"method": "Calculated by the Kubo–Greenwood formula, in r²SCAN without spin, by our plane-wave PAW DFT code, at 500 eV on a shifted 3×3×3 mesh. The formula's delta function is broadened to a half-width of 0.1 eV at 1/e of its height. The conductivity is averaged over the axes. The structure is VASP's relaxed one, with no thermal motion, so the temperature enters only by the Fermi function. Spin–orbit coupling, localisation beyond the cell, and a real sample's impurities, voids and surfaces are left out.", "known_error": "It narrowly missed our bar on 93 measured amorphous metals with under 40% of Mn, Fe and Co. It was about 10% low on average, and the root-mean-square error of the logarithm was 26% (32% among films), against 53% for one constant. By a split made afterwards, the 71 that are based on transition metals give 21% against 28%, with 83% of clearly different pairs in the right order, where our bar is 85%. All ten that measure over 300 µΩ cm came out at 0.4 to 0.7 of that. Only one of the 93 held nitrogen, and none was a boride or phosphide of an early transition metal.", "cautions": ["Some of these results are doubtful; see the notes after them."], "at_300_k_microohm_cm": 231.0, "at_other_broadenings_microohm_cm": {"0.05 eV": 275.0, "0.2 eV": 218.0, "0.4 eV": 198.0}, "notes_on_the_results": {"cautions": ["In this cell, the program found no broadening at which the conductivity is level at 300 K.", "The ten checked alloys that were calculated at over 200 µΩ cm came out at 0.5 to 1.4 of their measured values, and mostly too low."]}}, "density_of_states": {"method": "Our sums over the same levels, in r²SCAN without spin, by our plane-wave PAW DFT code, each broadened by exp(−x²/s²) with s = 0.15 eV, and counting both spins.", "known_error": "It wasn't checked against measurements. A measured Sommerfeld coefficient is larger than the bare one, by the electrons' coupling to vibrations and spins.", "at_the_fermi_level_per_ev_and_atom": 0.45}, "run_times": ["r²SCAN ground state and Kubo–Greenwood sums in our DFT code (100 atoms): 198 s on 16 vCPUs (AMD EPYC)."]}